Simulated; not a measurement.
{"formula": "LaHg2", "space_group": "P6/mmm", "property": "electric field gradients and quadrupole couplings", "method": {"name": "r²SCAN", "program": "dft", "known_error": "These runs use the DFT code's usual PAW data, as the ground state did."}, "notes": ["The gradients are for atoms at rest. Vzz is the tensor's principal value of largest size. A coupling is the size of eQVzz/h, for the isotope's tabulated quadrupole moment Q (Stone, IAEA, INDC(NDS)-0833, 2021).", "Spin–orbit coupling is left out, which can move the gradients at and beside Hg. In our tests it moved some heavy elements' by next to nothing, and Bi's in Bi₂Se₃ by over half.", "We haven't compared a gradient at Hg with measurement, so the known error doesn't cover it.", "The gradients are those of the magnetic state, whose order, uneven filling of the orbitals or slight distortion can give a site a gradient or an asymmetry that the structure's symmetry forbids. Where it makes a site's atoms differ, the largest is given. An NQR line leaves out the hyperfine field of that order, which would split it.", "The remaining notes are on the crystal's structure and ground state.", "A measured crystal that otherwise matches it is reported with a distortion to a lower symmetry, which the calculated one lacks."], "caution": "Some of these results are doubtful; see the notes after them.", "structure": {"cell": {"a": 5.016, "c": 3.654}, "sites": [["La", "1a", 0, 0, 0], ["Hg", "2d", "1/3", "2/3", 0.5]], "relaxed_in": "r²SCAN", "starting_structure": "a calculated one from the Materials Project"}, "values": {"sites": {"La": {"Vzz_1e21_V_per_m2": 6.05, "asymmetry": 0.0, "isotope": "139La", "quadrupole_coupling_size_MHz": 30.1, "highest_NQR_line_MHz": 6.45}, "Hg": {"Vzz_1e21_V_per_m2": 31.1, "asymmetry": 0.0, "Vzz_axis": "along c", "isotope": "201Hg", "quadrupole_coupling_size_MHz": 291, "highest_NQR_line_MHz": 146}}}, "ground_state": {"method": "r²SCAN", "program": "dft", "energy_above_hull_meV_per_atom": 0, "magnetic_order": "ferromagnetic", "kind_of_order_is_decided_in_this_method": false}, "notes_on_the_results": {"notes": ["At La, a coarser mesh of k-points may change the gradient by up to a quarter, or by 0.04 × 10²¹ V/m² where it is small.", "The remaining notes are on the crystal's structure and ground state.", "The magnetic order is undecided, since a rougher run with opposed spins, which are slight within the atomic spheres, ended near or below parallel spins and wasn't followed up. DFT often gives a metal weak moments that the real one lacks, so this one's may not be real."]}, "run_times": {"this_property": ["r²SCAN single point with electric field gradients (3 atoms, 15,004 k-points, spin-polarised): 2.0 min on 4 vCPUs (Intel Xeon).", "r²SCAN single point with electric field gradients on a coarser k-mesh as a check (3 atoms, 5,632 k-points, spin-polarised): 2.2 min on 4 vCPUs (Intel Xeon).", "Together these used 17 vCPU-minutes."]}}